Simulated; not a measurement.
{"molecule": "WF2Cl3", "what": "How trichlorodifluorotungsten ionises, takes up an electron and breaks into ions, in the gas", "formula": "Cl3F2W", "about": "Each species is calculated as one molecule in vacuum, in its lowest form found. Molecules are chosen to fill series, and some have never been made.", "series": ["The ions of MF2Cl3, in the gas", "The ions of WCl3X2, in the gas", "The ions of WFₙCl3, in the gas", "The ions of WF₅₋ₙClₙ, in the gas", "The ions of WF2Clₙ, in the gas", "Ions by the loss of F from MF2Cl3, in the gas", "Ions by the loss of X from WCl3X2, in the gas", "Ions by the loss of F from WFₙCl3, in the gas", "Ions by the loss of F from WF₅₋ₙClₙ, in the gas", "Ions by the loss of F from WF2Clₙ, in the gas", "Ions by the loss of Cl from MF2Cl3, in the gas", "Ions by the loss of Cl from WCl3X2, in the gas", "Ions by the loss of Cl from WFₙCl3, in the gas", "Ions by the loss of Cl from WF₅₋ₙClₙ, in the gas", "Ions by the loss of Cl from WF2Clₙ, in the gas"], "method": {"program": "PySCF 2.15.1, with density fitting. Our own code converges most of its orbitals, by direct minimisation, moves the atoms, and does some of its sums in a faster order.", "structures": "Relaxed in ωB97X-D3(BJ) and def2-TZVP (def2-SVP on C and H past 12 atoms), with core potentials beyond Kr, and with diffuse s and p functions for an anion. Differences of its forces gave the harmonic vibrations. Hirshfeld's charges and spins rest on spherical, spin-restricted Hartree–Fock atoms in their ground configurations, with fractional fillings.", "search": "A neutral's shapes, conformers and spins were searched with the learned potential OrbMol-v2, and then with DFT. Each ion was relaxed in its likely spins, first in def2-SVP, from the neutral's structure, from forms that the potential proposed and, with up to 8 atoms, from stretched and bent ones. It's the lowest form that any start reached, even if its bonds changed. Other isomers weren't searched for, and may lie lower.", "energies": "Differences of single points on those structures, with all electrons and scalar relativity (X2C), in x2c-TZVPPall with diffuse s, p and d functions (on H, x2c-TZVPall with a diffuse s). Each electronic state is the lowest found in ωB97X-D3(BJ), and the other methods start from it. Open shells are unrestricted, and so is a singlet where that was found to lower it. The main method is ωB97M-V, whose VV10 term is added after convergence, and B2GP-PLYP is a double hybrid. Each species has the spin that is lowest in ωB97M-V, unless all three other functionals put another lower. PBE0, and r²SCAN more so, tend to spread a hole or an extra electron too widely, which makes such ions too stable. An anion counts only if it holds its electron, in ωB97M-V and at its own structure, since the energy of one that doesn't depends on the basis.", "CCSD(T)": "On BHandHLYP's determinant of the same state, in x2c-QZVPPall with diffuse s to f functions (on H, x2c-TZVPPall with diffuse s and p). The empty orbitals are cut to the natural ones with fillings over about 10⁻⁴, and MP2 adds the rest. The valence is correlated, with the outer core of groups 1 to 12 and the filled d shell of groups 13 and 14. It isn't extrapolated to a complete basis.", "shared_terms": "Every method's value includes the same spin–orbit shift, from two-component X2C with Boettger's screening, in a split-valence basis, with 30% exact and 70% non-collinear Slater exchange, whose spin part is scaled where a transition metal's spin would otherwise change. In tests that scaling itself lowered a state by up to 0.14 eV (2% of an ionisation energy), and which states had it isn't recorded. The shift can also miss much of a degenerate level's lowering, which matters most in small radicals of heavy metals. Adiabatic values and thresholds are for 0 K, with the same unscaled zero-point energies. Vertical ones have none. An affinity is positive where the anion lies below the neutral.", "neutrals_whose_search_was_refined_in_PBE0-D3(BJ)_in_dft": ["WF2Cl3"]}, "checks_against_measurements": ["On 24 measured vertical ionisation energies of transition metals' compounds (d⁰ and d¹⁰ halides and oxides, metallocenes and two carbonyls), ωB97M-V is off by a mean of 0.22 eV (2.3%), which passes the limit of 5% that was set beforehand, as do its trends. It had no case like this one, so this counts as unchecked.", "On 23 measured adiabatic ionisation energies of transition metals' compounds (small oxides, carbonyls, Cp compounds and three monofluorides), ωB97M-V is off by a mean of 0.22 eV (2.9%), which passes the limit of 5% that was set beforehand, as do its trends. It had no case like this one, so this counts as unchecked.", "On 36 measured adiabatic electron affinities of transition metals' compounds (mostly oxides and carbonyls, with only two halides), ωB97M-V is off by a mean of 0.20 eV (9.8%), which passes the limit of 12% that was set beforehand, as do its trends. It had no case like this one, so this counts as unchecked.", "On 14 measured vertical detachment energies (two thirds of them of metal halides' closed-shell anions), ωB97M-V is off by a mean of 0.13 eV (2.7%), but that is too few to judge. It gave no value for 1 more. Its mean signed error is -2.0%, and its largest is 0.22 eV. Its differences between related molecules are 17% off, and 5 of the 5 that are clearly not zero have the right sign. The other methods' mean errors are PBE0-D3(BJ) 11.1% on 14, r²SCAN-D4 15.0% on 14, B2GP-PLYP-D3(BJ) 5.4% on 14, CCSD(T) 1.2% on 14.", "On 16 measured thresholds of dissociative ionisation (of halomethanes, three hydrides and three carbonyls), ωB97M-V is off by a mean of 0.25 eV (2.1%), which passes the limit of 3% that was set beforehand, as do its trends. It had no case like this one, so this counts as unchecked.", "Vertical affinities and the other thresholds have no check of their own."], "check_of_the_search": "120 of these molecules, of up to 25 atoms, were drawn at random and calculated again from other starts, with twice the search. Of 63 main-group ones, 59 kept their ionisation energies and adiabatic affinity within 0.05 eV (about 0.5% of an ionisation energy), and in 1 a value changed by over 0.2 eV or only one search found the ion. Of 57 with a transition metal, 54 kept their ionisation energies and adiabatic affinity within 0.05 eV (about 0.5% of an ionisation energy), and in none a value changed by over 0.2 eV or only one search found the ion.", "check_in_a_second_code": "Psi4 1.11 repeated ωB97M-V's single points for 56 small molecules drawn at random, from its own first guess and with no search for the electronic state. Of 99 adiabatic ionisation energies and affinities, 88 agree within 0.02 eV (about 0.2% of an ionisation energy, or 1% of an affinity), and 9 differ by over 0.1 eV. In 8 of those Psi4's total energies are the higher, as they would be if it stopped in a higher state. The median difference is 0.3 meV. ", "ionisation": {"vertical_ionisation_energy": {"eV": {"ωB97M-V": 9.38, "PBE0-D3(BJ)": 9.1, "r²SCAN-D4": 8.79, "B2GP-PLYP-D3(BJ)": 8.92, "CCSD(T)": 9.1}, "agreement": "They agree on its sign, and span 0.59 eV (6% of ωB97M-V's).", "of_which_eV": {"spin–orbit": 0.06}}, "adiabatic_ionisation_energy": {"eV": {"ωB97M-V": 8.81, "PBE0-D3(BJ)": 8.61, "r²SCAN-D4": 8.36, "B2GP-PLYP-D3(BJ)": 8.5, "CCSD(T)": 8.68}, "agreement": "They agree on its sign, and span 0.45 eV (5% of ωB97M-V's).", "of_which_eV": {"zero-point": 0.02, "spin–orbit": 0.05}}, "the_ion's_relaxation_from_the_neutral's_structure_in_ωB97M-V_eV": -0.58, "the_orbital_that_is_emptied_in_ωB97M-V": {"percent_on": {"W 5d": 58, "Cl 3p": 37}, "rms_radius_Å": 1.8, "without_that_electron_it_is_a": "singlet"}}, "attachment": {"vertical_electron_affinity": {"eV": {"ωB97M-V": 2.79, "PBE0-D3(BJ)": 2.61, "r²SCAN-D4": 2.37, "B2GP-PLYP-D3(BJ)": 2.58, "CCSD(T)": 2.7}, "agreement": "They agree on its sign, and span 0.42 eV (15% of ωB97M-V's).", "of_which_eV": {"spin–orbit": 0.02}}, "adiabatic_electron_affinity": {"eV": {"ωB97M-V": 3.2, "PBE0-D3(BJ)": 2.96, "r²SCAN-D4": 2.75, "B2GP-PLYP-D3(BJ)": 2.98, "CCSD(T)": 3.13}, "agreement": "They agree on its sign, and span 0.45 eV (14% of ωB97M-V's).", "of_which_eV": {"zero-point": 0.03, "spin–orbit": -0.01}}, "anion's_vertical_detachment_energy": {"eV": {"ωB97M-V": 3.62, "PBE0-D3(BJ)": 3.39, "r²SCAN-D4": 3.11, "B2GP-PLYP-D3(BJ)": 3.35, "CCSD(T)": 3.48}, "agreement": "They agree on its sign, and span 0.51 eV (14% of ωB97M-V's).", "of_which_eV": {"spin–orbit": -0.02}}, "the_ion's_relaxation_from_the_neutral's_structure_in_ωB97M-V_eV": -0.41, "the_extra_electron's_orbital_in_the_relaxed_anion_in_ωB97M-V": {"percent_on": {"W 5d": 68, "Cl 3p": 18, "F 2p": 10, "beyond the free atoms' filled and partly filled shells": 4}, "rms_radius_Å": 1.6, "without_that_electron_it_is_a": "doublet"}}, "breaking": {"a_threshold_is": "The least energy that an electron has to bring, for two parts at rest in their lowest forms. An ion can appear later than that, since no barrier or rate of breaking is calculated, and attachment happens only at the molecule's resonances, which aren't calculated either. A negative threshold means that the step gives out energy. To break a bond into neutrals or an ion pair, an electron usually has to excite the molecule first, which can take several eV more than the energy given. Only the breaks that are listed were calculated, and another, such as one within a ligand or the loss of H2 or HX, may need less.", "breaks": [{"parts": [{"species": "WFCl3", "name": "trichlorofluorotungsten", "spins": {"WFCl3": "triplet", "WFCl3⁺": "doublet", "WFCl3⁻": "quartet"}, "in_ωB97M-V_eV": {"adiabatic ionisation energy": 8.32, "adiabatic electron affinity": 2.31}}, {"species": "F", "name": "fluorine atom", "spins": {"F": "doublet", "F⁺": "triplet", "F⁻": "singlet"}, "in_ωB97M-V_eV": {"adiabatic ionisation energy": 17.43, "adiabatic electron affinity": 3.34}}], "thresholds": [{"bond dissociation energy at 0 K": "WF2Cl3 → WFCl3 + F", "eV": {"ωB97M-V": 4.52, "PBE0-D3(BJ)": 4.5, "r²SCAN-D4": 4.81, "B2GP-PLYP-D3(BJ)": 4.61, "CCSD(T)": 4.57}, "agreement": "They agree on its sign, and span 0.31 eV (7% of ωB97M-V's).", "of_which_eV": {"zero-point": -0.09, "spin–orbit": 0.0}}, {"dissociative ionisation": "e⁻ + WF2Cl3 → WFCl3⁺ + F + 2 e⁻", "eV": {"ωB97M-V": 12.83, "PBE0-D3(BJ)": 12.67, "r²SCAN-D4": 12.81, "B2GP-PLYP-D3(BJ)": 12.69, "CCSD(T)": 12.78}, "agreement": "They agree on its sign, and span 0.16 eV (1% of ωB97M-V's).", "of_which_eV": {"zero-point": -0.06, "spin–orbit": 0.0}, "dissociation_energy_of_WF2Cl3⁺_into_these_in_ωB97M-V_eV": 4.02}, {"dissociative ionisation": "e⁻ + WF2Cl3 → WFCl3 + F⁺ + 2 e⁻", "eV": {"ωB97M-V": 21.95, "PBE0-D3(BJ)": 21.93, "r²SCAN-D4": 22.33, "B2GP-PLYP-D3(BJ)": 21.98, "CCSD(T)": 21.89}, "agreement": "They agree on its sign, and span 0.44 eV (2% of ωB97M-V's).", "of_which_eV": {"zero-point": -0.09, "spin–orbit": 0.0}, "dissociation_energy_of_WF2Cl3⁺_into_these_in_ωB97M-V_eV": 13.13}, {"dissociative attachment": "e⁻ + WF2Cl3 → WFCl3⁻ + F", "eV": {"ωB97M-V": 2.21, "PBE0-D3(BJ)": 2.31, "r²SCAN-D4": 2.72, "B2GP-PLYP-D3(BJ)": 2.44, "CCSD(T)": 2.23}, "agreement": "They agree on its sign, and span 0.51 eV (23% of ωB97M-V's).", "of_which_eV": {"zero-point": -0.1, "spin–orbit": 0.03}, "dissociation_energy_of_WF2Cl3⁻_into_these_in_ωB97M-V_eV": 5.41}, {"dissociative attachment": "e⁻ + WF2Cl3 → WFCl3 + F⁻", "eV": {"ωB97M-V": 1.18, "PBE0-D3(BJ)": 1.28, "r²SCAN-D4": 1.52, "B2GP-PLYP-D3(BJ)": 1.26, "CCSD(T)": 1.22}, "agreement": "They agree on its sign, and span 0.34 eV (29% of ωB97M-V's).", "of_which_eV": {"zero-point": -0.09, "spin–orbit": 0.0}, "dissociation_energy_of_WF2Cl3⁻_into_these_in_ωB97M-V_eV": 4.38}, {"ion pair": "e⁻ + WF2Cl3 → WFCl3⁺ + F⁻ + e⁻", "eV": {"ωB97M-V": 9.5, "PBE0-D3(BJ)": 9.45, "r²SCAN-D4": 9.53, "B2GP-PLYP-D3(BJ)": 9.34, "CCSD(T)": 9.44}, "agreement": "They agree on its sign, and span 0.19 eV (2% of ωB97M-V's).", "of_which_eV": {"zero-point": -0.06, "spin–orbit": 0.01}}]}, {"parts": [{"species": "WF2Cl2", "name": "dichlorodifluorotungsten", "spins": {"WF2Cl2": "triplet", "WF2Cl2⁺": "doublet", "WF2Cl2⁻": "doublet"}, "in_ωB97M-V_eV": {"adiabatic ionisation energy": 8.31, "adiabatic electron affinity": 2.61}}, {"species": "Cl", "name": "chlorine atom", "spins": {"Cl": "doublet", "Cl⁺": "triplet", "Cl⁻": "singlet"}, "in_ωB97M-V_eV": {"adiabatic ionisation energy": 12.99, "adiabatic electron affinity": 3.59}}], "thresholds": [{"bond dissociation energy at 0 K": "WF2Cl3 → WF2Cl2 + Cl", "eV": {"ωB97M-V": 3.28, "PBE0-D3(BJ)": 3.39, "r²SCAN-D4": 3.61, "B2GP-PLYP-D3(BJ)": 3.43, "CCSD(T)": 3.33}, "agreement": "They agree on its sign, and span 0.33 eV (10% of ωB97M-V's).", "of_which_eV": {"zero-point": -0.07, "spin–orbit": -0.05}}, {"dissociative ionisation": "e⁻ + WF2Cl3 → WF2Cl2⁺ + Cl + 2 e⁻", "eV": {"ωB97M-V": 11.58, "PBE0-D3(BJ)": 11.56, "r²SCAN-D4": 11.6, "B2GP-PLYP-D3(BJ)": 11.54, "CCSD(T)": 11.55}, "agreement": "They agree on its sign, and span 0.06 eV (1% of ωB97M-V's).", "of_which_eV": {"zero-point": -0.03, "spin–orbit": -0.05}, "dissociation_energy_of_WF2Cl3⁺_into_these_in_ωB97M-V_eV": 2.77}, {"dissociative ionisation": "e⁻ + WF2Cl3 → WF2Cl2 + Cl⁺ + 2 e⁻", "eV": {"ωB97M-V": 16.26, "PBE0-D3(BJ)": 16.36, "r²SCAN-D4": 16.63, "B2GP-PLYP-D3(BJ)": 16.32, "CCSD(T)": 16.23}, "agreement": "They agree on its sign, and span 0.40 eV (2% of ωB97M-V's).", "of_which_eV": {"zero-point": -0.07, "spin–orbit": -0.02}, "dissociation_energy_of_WF2Cl3⁺_into_these_in_ωB97M-V_eV": 7.45}, {"dissociative attachment": "e⁻ + WF2Cl3 → WF2Cl2⁻ + Cl", "eV": {"ωB97M-V": 0.66, "PBE0-D3(BJ)": 1.04, "r²SCAN-D4": 1.27, "B2GP-PLYP-D3(BJ)": 0.9, "CCSD(T)": 0.66}, "agreement": "They agree on its sign, and span 0.61 eV (92% of ωB97M-V's).", "of_which_eV": {"zero-point": -0.07, "spin–orbit": -0.11}, "dissociation_energy_of_WF2Cl3⁻_into_these_in_ωB97M-V_eV": 3.86}, {"dissociative attachment": "e⁻ + WF2Cl3 → WF2Cl2 + Cl⁻", "eV": {"ωB97M-V": -0.31, "PBE0-D3(BJ)": -0.13, "r²SCAN-D4": 0.04, "B2GP-PLYP-D3(BJ)": -0.08, "CCSD(T)": -0.2}, "agreement": "They leave its sign open, as one is within 0.05 eV of zero, and span 0.35 eV (113% of ωB97M-V's).", "of_which_eV": {"zero-point": -0.07, "spin–orbit": -0.01}, "dissociation_energy_of_WF2Cl3⁻_into_these_in_ωB97M-V_eV": 2.89}, {"ion pair": "e⁻ + WF2Cl3 → WF2Cl2⁺ + Cl⁻ + e⁻", "eV": {"ωB97M-V": 8.0, "PBE0-D3(BJ)": 8.04, "r²SCAN-D4": 8.03, "B2GP-PLYP-D3(BJ)": 8.03, "CCSD(T)": 8.03}, "agreement": "They agree on its sign, and span 0.04 eV (0% of ωB97M-V's).", "of_which_eV": {"zero-point": -0.03, "spin–orbit": -0.01}}]}], "notes": ["In ωB97M-V the lowest dissociative ionisation here is e⁻ + WF2Cl3 → WF2Cl2⁺ + Cl + 2 e⁻, at 11.58 eV. It's the lowest in the other methods too.", "In ωB97M-V the lowest dissociative attachment here is e⁻ + WF2Cl3 → WF2Cl2 + Cl⁻, at -0.31 eV. It's the lowest in the other methods too."]}, "structures": [{"species": "WF2Cl3", "spin": "doublet", "⟨S²⟩_in_ωB97M-V": 0.75, "in_ωB97X-D3(BJ)": {"parts": [{"part": "W", "count": 1, "Hirshfeld_charge_e": 0.7, "Hirshfeld_spin": 0.73}, {"part": "F", "count": 2, "distances_Å": {"W–F": 1.821}, "Hirshfeld_charge_e": -0.14, "Hirshfeld_spin": 0.0}, {"part": "Cl", "count": 1, "distances_Å": {"W–Cl": 2.225}, "Hirshfeld_charge_e": -0.06, "Hirshfeld_spin": 0.08}, {"part": "Cl", "count": 2, "distances_Å": {"W–Cl": 2.298}, "Hirshfeld_charge_e": -0.17, "Hirshfeld_spin": 0.09}], "angles_degrees": {"Cl–W–Cl": [93, 175], "Cl–W–F": [89, 112], "F–W–F": [136]}, "zero_point_energy_eV": 0.239, "harmonic_wavenumbers_cm⁻¹": "96 99 148 151 190 260 262 375 392 446 713 724", "atoms_Å": "W 0.000 0.000 0.000; F 0.198 -1.007 -1.504; F -1.388 0.810 0.857; Cl 1.934 0.325 1.050; Cl -0.443 -1.924 1.176; Cl 0.259 1.890 -1.282"}}, {"species": "WF2Cl3⁺", "spin": "singlet", "spins_relaxed": ["singlet", "triplet"], "starts_relaxed": {"by the learned potential": 24, "by DFT": 10}, "in_ωB97X-D3(BJ)": {"parts": [{"part": "W", "count": 1, "Hirshfeld_charge_e": 0.85}, {"part": "F", "count": 2, "distances_Å": {"W–F": 1.822}, "Hirshfeld_charge_e": -0.11}, {"part": "Cl", "count": 3, "distances_Å": {"W–Cl": 2.178}, "Hirshfeld_charge_e": 0.13}], "angles_degrees": {"Cl–W–Cl": [120], "Cl–W–F": [90], "F–W–F": [180]}, "zero_point_energy_eV": 0.262, "harmonic_wavenumbers_cm⁻¹": "91 93 178 200 200 268 269 459 488 489 741 745", "atoms_Å": "W 0.000 0.000 0.000; F 0.888 -0.929 -1.292; F -0.886 0.928 1.294; Cl 1.858 0.230 1.112; Cl -1.280 -1.725 0.363; Cl -0.579 1.497 -1.473"}}, {"species": "WF2Cl3⁻", "spin": "triplet", "⟨S²⟩_in_ωB97M-V": 2.01, "spins_relaxed": ["singlet", "triplet"], "electronic_energies_of_other_low_spins_over_this_one_eV": {"singlet": {"ωB97M-V": 0.28, "PBE0-D3(BJ)": 0.3, "r²SCAN-D4": 0.29, "B2GP-PLYP-D3(BJ)": 0.3, "note": "This is a mixture of spins (⟨S²⟩ is 0.86 in ωB97M-V), so the pure singlet's gap may differ much. It's probably about twice as large."}}, "starts_relaxed": {"by the learned potential": 40, "by DFT": 17}, "in_ωB97X-D3(BJ)": {"parts": [{"part": "W", "count": 1, "Hirshfeld_charge_e": 0.46, "Hirshfeld_spin": 1.59}, {"part": "F", "count": 2, "distances_Å": {"W–F": 1.879}, "Hirshfeld_charge_e": -0.24, "Hirshfeld_spin": 0.06}, {"part": "Cl", "count": 1, "distances_Å": {"W–Cl": 2.292}, "Hirshfeld_charge_e": -0.23, "Hirshfeld_spin": 0.07}, {"part": "Cl", "count": 2, "distances_Å": {"W–Cl": 2.397}, "Hirshfeld_charge_e": -0.38, "Hirshfeld_spin": 0.11}], "angles_degrees": {"Cl–W–Cl": [92, 176], "Cl–W–F": [89, 120], "F–W–F": [121]}, "zero_point_energy_eV": 0.209, "harmonic_wavenumbers_cm⁻¹": "96 101 133 142 170 180 213 314 318 390 652 658", "atoms_Å": "W 0.000 0.000 0.000; F -0.050 -0.954 -1.618; F -1.571 0.713 0.746; Cl 2.001 0.301 1.078; Cl -0.421 -2.047 1.174; Cl 0.272 2.023 -1.257"}}], "run_times": ["ωB97X-D3(BJ) relaxations of a neutral species, with its vibrations, and its single points in four functionals and with spin–orbit coupling, and its ions at that structure, its Hartree–Fock orbitals and its dipole in small fields, in PySCF, 3 runs (5 to 6 atoms): 970 to 1,611 s each on 8 vCPUs (AMD EPYC).", "CCSD(T) in a quadruple-zeta basis, in PySCF, 6 runs (6 atoms): 375 to 2,896 s each on 32 vCPUs (AMD EPYC, Intel Xeon).", "search over the ions' shapes, conformers and spins, with the learned potential OrbMol-v2, 3 runs (5 to 6 atoms): 26 to 34 s each on 4 vCPUs (AMD EPYC, Intel Xeon).", "ωB97X-D3(BJ) relaxations of a cation, with its vibrations, and its single points in four functionals and with spin–orbit coupling, in PySCF, 3 runs (5 to 6 atoms): 472 to 998 s each on 8 vCPUs (AMD EPYC).", "ωB97X-D3(BJ) relaxations of an anion, with its vibrations, and its single points in four functionals and with spin–orbit coupling, in PySCF, 3 runs (5 to 6 atoms): 1,561 to 1,943 s each on 8 vCPUs (AMD EPYC, Intel Xeon).", "search over shapes, conformers and spins, with the learned potential OrbMol-v2, 2 runs (5 atoms): 18 to 22 s each on 4 vCPUs (AMD EPYC).", "CCSD(T) in a quadruple-zeta basis, in PySCF, 12 runs (5 atoms): 867 to 3,087 s each on 16 vCPUs (AMD EPYC, Intel Xeon).", "ωB97X-D3(BJ) relaxations of a neutral species, with its vibrations, and its single points in four functionals and with spin–orbit coupling, and its ions at that structure, its Hartree–Fock orbitals and its dipole in small fields, in PySCF, 2 runs (1 atoms): 14 to 20 s each on 4 vCPUs (AMD EPYC).", "CCSD(T) in a quadruple-zeta basis, in PySCF, 6 runs (1 atoms): 6 to 10 s each on 4 vCPUs (AMD EPYC).", "ωB97X-D3(BJ) relaxations of a cation, with its vibrations, and its single points in four functionals and with spin–orbit coupling, in PySCF, 2 runs (1 atoms): 10 to 14 s each on 4 vCPUs (AMD EPYC).", "ωB97X-D3(BJ) relaxations of an anion, with its vibrations, and its single points in four functionals and with spin–orbit coupling, in PySCF, 2 runs (1 atoms): 13 s each on 4 vCPUs (AMD EPYC)."]}